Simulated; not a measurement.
{"formula": "Rb2AgBrCl3", "space_group": "Amm2", "property": "refractive index and optical absorption", "method": {"name": "r²SCAN+rVV10 by independent particles, moved to HSE06's gap, without excitons, local fields, phonons or spin–orbit coupling", "program": "dft", "known_error": "We have no test on magnets, and in our tests on 54 other crystals with direct gaps over 1.2 eV, it missed the refractive index measured below the gap by 3% on average."}, "notes": ["The onsets share the error of HSE06's gap. We have no test on such magnets, and in our tests on 44 magnetic insulators of 3d metals HSE06 missed the measured gap by 0.7 eV on average.", "The remaining notes are on the crystal's structure and ground state.", "Without a U, the gap in r²SCAN+rVV10 of a compound with moments on an open d shell can be several times too narrow.", "r²SCAN+rVV10 can choose the wrong magnetic order, or give one to a crystal that really has none."], "caution": "Some of these results are doubtful; see the notes after them.", "structure": {"cell": {"a": 4.204, "b": 10.802, "c": 10.275}, "sites": [["Rb", "4d", 0, 0.2394, 0], ["Ag", "2b", 0.5, 0, 0.2535], ["Br", "2b", 0.5, 0, 0.5029], ["Cl", "2b", 0.5, 0, 0.0138], ["Cl", "4e", 0.5, 0.2258, 0.2521]], "relaxed_in": "r²SCAN+rVV10", "starting_structure": "a calculated one from the Open Quantum Materials Database"}, "values": {"refractive_index_at_long_wavelengths": 1.94, "electronic_permittivity": 3.75, "refractive_index_at_589_nm": 1.56, "refractive_index_at_589_nm_by_polarisation": {"along a": 1.6, "along b": 1.48, "along c": 1.6}, "birefringence_at_long_wavelengths": 0.504, "birefringence_at_589_nm": 0.117, "abbe_number": null, "onset_of_direct_absorption_at_1_per_μm_eV": 1.6, "onset_above_band_gap_eV": 0.07, "onset_of_direct_absorption_at_10_per_μm_eV": 1.6, "direct_absorption_at_589_nm_per_μm": 0, "efficiency_of_an_ideal_solar_cell_0.5_μm_thick_by_direct_absorption_percent": 15.0}, "ground_state": {"method": "r²SCAN+rVV10", "program": "dft", "energy_above_hull_meV_per_atom": 52, "magnetic_order": "antiferromagnetic"}, "notes_on_the_results": {"notes": ["Every transition is moved up by 0.92 eV, which makes the least direct gap 1.60 eV, as in HSE06. The band gap in HSE06 is 1.53 eV, and without phonons nothing is absorbed between the two.", "The transition across r²SCAN+rVV10's least direct gap is forbidden or nearly so: its Kane energy 2|p|²/m is under 0.01 eV. The first transition at that point whose mean Kane energy is 1 eV or more lies 2.50 eV higher. But absorption is strong just above that gap, so the transition across the least direct gap doesn't describe the edge.", "Up to 9 eV, the mean ε₂, smoothed by 0.1 eV, has peaks of 3.4 at 3.1 eV, 4.1 at 4.2 eV, 1.4 at 7.0 eV and 1.9 at 8.3 eV.", "The mean index rises by 0.9908 from 656 to 486 nm, for an Abbe number of 0.6, which doesn't count, since the crystal absorbs at or near those wavelengths.", "Sunlight (AM1.5G) offers 28.0 mA/cm² above the band gap of 1.53 eV, of which a film 500 nm thick on a mirror, with no reflection at its front, absorbs 13.5 by direct transitions. With only the radiative loss of a perfect absorber with that gap, a film's efficiency would be 15.0%. That is as uncertain as the absorption near the edge.", "The shift exceeds the gap that it corrects, so the strength of the absorption near the edge is uncertain. Where that absorption is strong, the index is uncertain too, even at long wavelengths. In a magnet one shift for all transitions is crude, and those within an ion's own shell, which colour many such crystals, are missing."]}, "run_times": {"this_property": ["HSE06 single point with band energies (14 atoms, 3×3×3 k-mesh, bands at 5 k-points, spin-polarised): 79 s on 16 vCPUs (Intel Xeon).", "r²SCAN+rVV10 single point with independent-particle optics (14 atoms, 96 k-points, 48-point k-mesh for the optics, 146 bands, k·p interpolation between the k-points, spin-polarised): 56 s on 16 vCPUs (Intel Xeon).", "r²SCAN+rVV10 single point with independent-particle optics (14 atoms, 96 k-points, 1 k-point for the optics, 24 empty bands, spin-polarised): 65 s on 16 vCPUs (Intel Xeon).", "Together these used 53 vCPU-minutes."]}}